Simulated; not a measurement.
{"property": "binding energies and charge levels of a defect pair", "host": "wurtzite GaN", "formula": "GaN", "space_group": "P6_3mc", "defect": "Cd on a site of Ga next to In on a site of Ga", "symbol": "Cd_Ga–In_Ga", "method": "The defects' values and the gaps are calculated by DFT, and not measured. The main ones are the hybrid HSE06's, with r²SCAN's beside them where those were obtained. The program is the DFT code, a plane-wave PAW code, at 420 eV, with one mean-value k-point in each supercell. In every functional the cell is held at r²SCAN's lattice, and the host's sites and the distances between them are r²SCAN's. At each charge r²SCAN relaxed many starts in the small cell (sites, bonds made or broken, spins and random moves), and the best of those in the main cell. HSE06 then relaxed the best few at the charges that might be stable, with further starts where a carrier might settle on one atom. Charged cells have Kumagai and Oba's correction (Phys. Rev. B 89, 195205), by our own code, with the static permittivity. Band edges are the perfect crystal's in the same functional, a hybrid's from a coarse mesh plus r²SCAN's change to a fine one, and they aren't shifted to the measured gap. As a check of the size, r²SCAN's lowest structures were relaxed again in the large cell. There is no spin–orbit coupling, dispersion term or vibrational energy. Each run's spin is collinear and fixed. Open shells with no net spin were tried only on dangling bonds in a covalent crystal, or where some moments had turned over by themselves. Holes on separate anions were mostly tried only with parallel spins, so their net spin is undecided.", "known_error": "Against 60 measured levels of pairs, most of them in Si and none a deep one in an oxide, this method's HSE06 missed by 0.09 eV on average and by at most 0.42, so close levels or spins may be in the wrong order, and 14 of the 60 came out metastable or at or beyond a band's edge. Against 18 measured binding energies HSE06 missed by 0.21 eV on average and by at most 0.74, nearly always binding too strongly. Other functionals' values weren't checked against measurements. Levels in wide-gap oxides and nitrides are probably less sure, since they move with the share of exact exchange. The large cell moved about 95% of r²SCAN's levels and bindings by 0.09 eV or less, though it tends to move a layered host's further. Searching 61 defects again, with three times the random moves, found a lower state in HSE06 for 5 of them, by 0.2 to 0.5 eV, and at 7 of 183 stable charges.", "definitions": "The two parts are nearest neighbours of their kinds of site, and an interstitial lies beside its partner or on an atom beside it. A binding energy is the separate parts' energy less the pair's, so it's positive where they attract. At a fixed charge the parts share it in the cheapest way that their counted states allow, which may leave a hole (h⁺) or an electron (e⁻) to the crystal. At a given Fermi level each has its own stable charge, and electrons come and go at that level. A neutral defect is the lowest of its neutral state and its charged ones with their carriers given to the crystal, at the band's edge or self-trapped. Each charge has the lowest sites, shape and spin that were found for it, so a level may join states on unlike sites. Levels are thermodynamic. Stable charges, structures and unlabelled values are HSE06's. A level at or just beyond an edge is of a localised state, and may lie inside the real gap, above all where HSE06's is too narrow. Another functional's values are for the same charges, from its own valence band, and may lie outside its own gap. They're left out where no such state was obtained in it, or its lowest isn't counted. A state isn't counted if a carrier has over 30% of its weight spread on the far half of the atoms, so shallow, hydrogen-like levels are missing, and such a donor or acceptor shows as charged across the gap. Nor is one in which the host breaks down at an extreme charge, by joining its anions with more holes than the parts bring or by further atoms leaving their sites, though most that have a milder charge's shape do count, as do most pairs with v_O at +2. Such states weren't searched in full. A state's energy is its cell's less the perfect cell's, with its electrons exchanged at the valence band's top and no reservoir for its atoms. Its nearest atoms are in Å from its middle. An atom's moment is the spin in its share of the cell, which can be a neighbour's dangling bond's. A small v is a vacancy.", "notes_with_values_in_HSE06_unless_they_name_another_method": [], "band_gap_eV": {"HSE06": 3.2, "r2SCAN": 2.35}, "binding_energies": {"at_fixed_charge": [{"reaction": "Cd_Ga(+1) + In_Ga(0) → Cd_Ga–In_Ga(+1)", "binding_eV": {"HSE06": 0.01, "r2SCAN": -0.02, "r2SCAN_in_the_large_cell": -0.02}}, {"reaction": "Cd_Ga(0) + In_Ga(0) → Cd_Ga–In_Ga(0)", "binding_eV": {"HSE06": -0.01, "r2SCAN": -0.03, "r2SCAN_in_the_large_cell": -0.02}}, {"reaction": "Cd_Ga(-1) + In_Ga(0) → Cd_Ga–In_Ga(-1)", "binding_eV": {"HSE06": -0.06, "r2SCAN": -0.06, "r2SCAN_in_the_large_cell": -0.05}}], "by_fermi_level_in_HSE06": [{"fermi_level": "the valence band's top", "reaction": "Cd_Ga(0) + In_Ga(0) → Cd_Ga–In_Ga(+1) + e⁻", "binding_eV": {"HSE06": 0.02}}, {"fermi_level": "mid-gap", "reaction": "Cd_Ga(-1) + In_Ga(0) → Cd_Ga–In_Ga(-1)", "binding_eV": {"HSE06": -0.06}}, {"fermi_level": "the conduction band's bottom", "reaction": "Cd_Ga(-1) + In_Ga(0) → Cd_Ga–In_Ga(-1)", "binding_eV": {"HSE06": -0.06}}], "between_neutral_defects_in_HSE06": {"binding_eV": {"HSE06": -0.01}, "with_their_carriers_in_the_crystal": []}, "further_apart_in_r2SCAN": {"charge": -1, "about": "Some pairings beyond nearest neighbours, on the nearest pair's kinds of site, each relaxed once at its spin, with no search. A negative energy means that it's bound more strongly.", "pairings": [{"sites_apart_Å": 4.5, "energy_above_the_nearest_pair_eV": {"r2SCAN": -0.08}}, {"sites_apart_Å": 4.5, "energy_above_the_nearest_pair_eV": {"r2SCAN": -0.07}}]}}, "stable_charges_in_HSE06": [1, 0, -1], "charge_transition_levels": [{"transition": "(+1/0)", "above_valence_band_eV": {"HSE06": 0.03, "r2SCAN": -0.1, "r2SCAN_in_the_large_cell": -0.08}, "below_conduction_band_in_HSE06_eV": 3.17}, {"transition": "(0/-1)", "above_valence_band_eV": {"HSE06": 0.52, "r2SCAN": 0.27, "r2SCAN_in_the_large_cell": 0.27}, "below_conduction_band_in_HSE06_eV": 2.68}], "parts_alone": {"Cd_Ga": {"stable_charges_in_HSE06": [0, -1], "charge_transition_levels": [{"transition": "(0/-1)", "above_valence_band_eV": {"HSE06": 0.47, "r2SCAN": 0.24, "r2SCAN_in_the_large_cell": 0.23}, "below_conduction_band_in_HSE06_eV": 2.73}]}, "In_Ga": {"stable_charges_in_HSE06": [0], "charge_transition_levels": []}}, "states": [{"method": "HSE06", "charge": 1, "stable_for_fermi_levels_eV": [0.0, 0.03], "net_spin_μB": 2, "structure": "One Cd lies on a 4-fold site of Ga, with 4 N at 2.10 to 2.20 Å. One In lies on a 4-fold site of Ga, with 4 N at 2.09 to 2.12 Å. Those two atoms are 3.23 Å apart. Its largest moments, in μB, are 0.47 on N, 0.47 on N and 0.36 on N.", "energy_eV": {"HSE06": -6286.703}, "of_which_Kumagai_Oba_correction_eV": 0.279, "nearest_atoms": ["Cd -0.80 0.50 1.31", "In 0.80 -0.50 -1.31", "N 2.52 0.50 -1.96", "N 0.80 -2.49 -1.96", "N -0.93 0.51 -1.94", "N -0.81 2.48 0.61", "N 0.95 -0.61 0.80", "N -0.79 0.40 3.50", "N -2.58 -0.61 0.61"]}, {"method": "HSE06", "charge": 0, "stable_for_fermi_levels_eV": [0.03, 0.52], "net_spin_μB": 1, "structure": "One Cd lies on a 4-fold site of Ga, with 4 N at 2.14 to 2.25 Å. One In lies on a 4-fold site of Ga, with 4 N at 2.10 to 2.11 Å. Those two atoms are 3.19 Å apart. Its largest moments, in μB, are 0.55 on N and 0.14 on N.", "energy_eV": {"HSE06": -6286.677}, "of_which_Kumagai_Oba_correction_eV": 0, "nearest_atoms": ["Cd -0.82 0.47 1.28", "In 0.82 -0.47 -1.28", "N 2.54 0.52 -1.97", "N 0.81 -2.46 -1.97", "N 0.99 -0.57 0.81", "N -0.92 0.53 -1.94", "N -2.56 -0.57 0.62", "N -0.78 2.51 0.62", "N -0.77 0.44 3.53"], "next_state_found": {"method": "HSE06", "higher_by_eV": {"HSE06": 0.08}, "net_spin_μB": 1, "structure": "One Cd lies on a 4-fold site of Ga, with 4 N at 2.14 to 2.26 Å. One In lies on a 4-fold site of Ga, with 4 N at 2.07 to 2.11 Å. Those two atoms are 3.27 Å apart. Its largest moments, in μB, are 0.55 on N."}}, {"method": "HSE06", "charge": -1, "stable_for_fermi_levels_eV": [0.52, 3.2], "net_spin_μB": 0, "structure": "One Cd lies on a 4-fold site of Ga, with 4 N at 2.17 Å. One In lies on a 4-fold site of Ga, with 4 N at 2.07 to 2.11 Å. Those two atoms are 3.24 Å apart.", "energy_eV": {"HSE06": -6286.158}, "of_which_Kumagai_Oba_correction_eV": 0.022, "nearest_atoms": ["Cd -0.81 0.47 1.32", "In 0.81 -0.47 -1.32", "N 1.00 -0.57 0.74", "N 2.54 0.53 -2.01", "N 0.81 -2.46 -2.01", "N -0.92 0.53 -1.98", "N -2.57 -0.57 0.57", "N -0.79 0.45 3.49", "N -0.78 2.51 0.57"]}], "search": {"charges_tried": [-3, -2, -1, 0, 1, 2, 3, 4, 5], "r2SCAN_relaxations_in_the_small_cell": 363, "r2SCAN_relaxations_in_the_main_cell": 17, "HSE06_relaxations": 14}, "host_crystal": {"lattice": "relaxed in r²SCAN", "primitive_cell_Å": ["3.1830 0.0000 0.0000", "-1.5915 2.7566 0.0000", "0.0000 0.0000 5.1833"], "atoms_Å": ["Ga 0.0000 1.8377 0.0001", "Ga 1.5915 0.9189 2.5917", "N 0.0000 1.8377 1.9530", "N 1.5915 0.9189 4.5447"], "static_permittivity_in_r2SCAN_xx_yy_zz": [9.6, 9.6, 10.6], "supercells": {"small": {"atoms": 72, "nearest_image_Å": 9.9}, "main": {"atoms": 156, "nearest_image_Å": 12.6, "matrix": [[3, -1, 1], [-2, -3, 2], [1, -2, -2]], "k_point": [0.23, 0.27, 0.25]}, "large": {"atoms": 312, "nearest_image_Å": 16.4}}}, "run_times": ["search of many r²SCAN relaxations, four at a time, in the small cell, 12 runs (72 atoms): 424 to 1,246 s each on 16 vCPUs (AMD EPYC, Intel Xeon).", "r²SCAN relaxation, in the main cell, 22 runs: 49 to 195 s each on 8 vCPUs (AMD EPYC, Intel Xeon).", "HSE06 band edges, in the primitive cell (4 atoms): 11 s on 32 vCPUs (AMD EPYC).", "r²SCAN band edges, in the primitive cell, 2 runs (4 atoms): 6 to 9 s each on 32 vCPUs (AMD EPYC).", "HSE06 relaxation, in the main cell, 15 runs: 6 to 20 s each on one H100.", "r²SCAN relaxation, in the large cell: 58 s on 32 vCPUs (AMD EPYC).", "r²SCAN relaxation, in the large cell, 3 runs: 6 to 10 s each on one H100."]}